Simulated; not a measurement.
{"formula": "NiAgZn4", "space_group": "C2/m", "property": "Bader charges", "method": {"name": "r²SCAN, with Bader's analysis of the density", "program": "our DFT code", "known_error": "In our tests on over 100 crystals, our DFT code's and VASP's mean charges of an element differed by 0.01 e in the median, and by about 0.3 e at most, in perchlorates, where our DFT code's match a calculation with all the electrons."}, "notes": ["A Bader charge is not an oxidation state: in a salt it's usually smaller, and in an alloy it also counts how the atoms share the space.", "Our own script averages the atoms' charges, and gives any maximum of the density on a bond between two like atoms of a non-metal or metalloid to those atoms.", "Electrons between the atoms, as in an electride, count as an atom's unless the density has a maximum there."], "values": {"mean_charges_e": {"Ni": -0.32, "Ag": -0.3, "Zn": 0.16}, "mean_basin_volumes_Å3": {"Ni": 12.9, "Ag": 17.3, "Zn": 13.0}}, "structure": {"cell": {"a": 9.338, "b": 2.934, "c": 6.384, "beta": 110.1}, "sites": [["Ni", "2a", 0, 0, 0], ["Ag", "2c", 0, 0, 0.5], ["Zn", "4i", 0.3298, 0, 0.6926], ["Zn", "4i", 0.3449, 0, 0.1455]], "relaxed_in": "r²SCAN", "starting_structure": "a calculated one from the Alexandria database"}, "ground_state": {"method": "r²SCAN", "program": "our DFT code", "energy_above_hull_meV_per_atom": 67, "magnetic_order": "none"}, "run_times": {"this_property": ["Our DFT code, r²SCAN single point with Bader charges (6 atoms, 1,152 k-points): 46 s on 4 vCPUs (AMD EPYC)."]}}